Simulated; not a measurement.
{"formula": "Sc3ZrAu4", "space_group": "R-3m", "property": "relaxed structure and formation energy", "method": {"name": "r²SCAN", "program": "our DFT code", "known_error": "On alloys and other crystals with few anions or none in our tests, it missed measured formation enthalpies by 0.05 eV per atom and volumes by 1.5% on average. Its competing phases and elements may have used any of our builds. Put on one zero, their energies agreed within 0.13 meV per atom in nine of ten, but about one magnetic run in fifty ended in another state."}, "notes": ["A learned potential took the relaxation's first steps, and DFT finished it. No distortion of lower symmetry was looked for, except any that an order of spins or orbitals brings, so the crystal may be unstable against one.", "The values with spin–orbit coupling rest on a further run, with no atom moved. All the others leave it out. In our tests on six compounds, our DFT code and VASP differed by 0.01 eV per atom on average in the coupling's effect on the formation energy.", "The hull is built from a list of measured and predicted phases of these elements, in the same method. Most of those were relaxed by a learned potential and then loosely by DFT, which in a few left the potential's cell as it was.", "In our tests the cohesive energies of 22 transition metals missed by 0.4 eV per atom on average, and a compound carries its elements' errors in proportion.", "The states at the Fermi level are averaged over about 0.1 eV.", "A label such as Sc1 counts that element's sites, in the structure's order.", "The formation energy is relative to hcp Sc (ferromagnetic in r²SCAN, unlike the real metal; the moments lower that metal by about 40 meV per Sc atom), ω-Zr (lower in r²SCAN than its usual form) and fcc Au."], "structure": {"cell": {"a": 4.789, "c": 23.61}, "sites": [["Sc", "3a", 0, 0, 0], ["Sc", "6c", 0, 0, 0.2512], ["Zr", "3b", 0, 0, 0.5], ["Au", "6c", 0, 0, 0.1238], ["Au", "6c", 0, 0, 0.3746]], "relaxed_in": "r²SCAN", "before_relaxation": {"source": "a calculated one from the Alexandria database", "space_group": "R-3m", "cell": {"a": 4.819, "c": 23.742}, "sites": [["Sc", "3a", 0, 0, 0], ["Sc", "6c", 0, 0, 0.2504], ["Zr", "3b", 0, 0, 0.5], ["Au", "6c", 0, 0, 0.1233], ["Au", "6c", 0, 0, 0.3737]]}}, "values": {"formation_energy_eV_per_atom": -0.754, "energy_above_hull_meV_per_atom": 41, "cohesive_energy_eV_per_atom": 4.69, "band_gap_eV": 0.0, "states_at_fermi_level_per_eV_per_atom": 0.87, "unenhanced_sommerfeld_coefficient_mJ_per_K2_per_mol_of_atoms": 2.04, "density_g_per_cm3": 10.77, "volume_Å3_per_atom": 19.54, "magnetic_order": "none", "formation_energy_with_spin_orbit_eV_per_atom": -0.788, "band_gap_with_spin_orbit_eV": 0.0, "states_at_fermi_level_with_spin_orbit_per_eV_per_atom": 0.84, "dimensions_of_bonding": 3, "is_polar": false, "nearest_neighbours_Å": {"Sc–Au": 2.91, "Zr–Au": 2.94}, "neighbours": {"Sc1": "8 Au (2 at 2.92 and 6 at 2.93 Å) and 6 Sc at 3.38 Å", "Sc2": "8 Au (1 at 2.91, 6 at 2.93 and 1 at 3.01 Å), 3 Sc at 3.38 Å and 3 Zr at 3.41 Å", "Zr": "8 Au (6 at 2.94 and 2 at 2.96 Å) and 6 Sc at 3.41 Å", "Au1": "5 Sc (1 at 2.92, 3 at 2.93 and 1 at 3.01 Å), 3 Zr at 2.94 Å and 6 Au (3 at 3.38 and 3 at 3.43 Å)", "Au2": "7 Sc (1 at 2.91 and 6 at 2.93 Å), 1 Zr at 2.96 Å and 6 Au at 3.38 Å"}, "lowest_mixture_of_other_formulas": [{"formula": "ScAu", "space_group": "Cmcm", "share_of_atoms": 0.75, "formation_energy_eV_per_atom": -0.86, "structure_is_by_analogy": true}, {"formula": "ZrAu", "space_group": "P4/nmm", "share_of_atoms": 0.25, "formation_energy_eV_per_atom": -0.599, "structure_is_by_analogy": true}], "energy_above_that_mixture_meV_per_atom": 41}, "notes_on_the_results": {"notes": ["Another structure of this formula, one from our own calculations in space group Cm, lies 41 meV per atom below the crystal. That structure has a formation energy of −0.795 eV per atom and 20.1 Å³ per atom, and is listed with 8 atoms in its primitive cell. On its own mesh of k-points, that structure's gap is zero in r²SCAN.", "The ScAu in the mixture lies 5 meV per atom below a measured form, which is in space group Pm-3m (COD 1510291).", "No lower state came from starting with parallel or opposed spins. The relaxation ended with a net 0.09 μB in its cell of 8 atoms, which counts as only a trace, so the final run had no spin."]}, "run_times": {"relaxation_and_ground_state": ["The learned potential PET-MAD, first guess at the structure, which DFT may not use (8 atoms): 11 s on 4 vCPUs (AMD EPYC).", "Our DFT code, r²SCAN single point, 11 runs: from 8 s (8 atoms, 242 k-points, light settings) to 29 s (16 atoms, 121 k-points, spin-polarised, light settings) on 4 vCPUs (AMD EPYC), summing to 2.6 min.", "Our DFT code, r²SCAN single point, 4 runs (16 atoms, 128 k-points, spin-polarised, light settings): 16 to 23 s each on 16 vCPUs (AMD EPYC), summing to 80 s.", "Our DFT code, r²SCAN relaxation, 2 runs (8 atoms, 256 k-points, spin-polarised, 6 steps): 24 to 26 s each on 16 vCPUs (AMD EPYC).", "Our DFT code, r²SCAN single point with band energies (8 atoms, 256 k-points, bands at 154 k-points): 8 s on 16 vCPUs (AMD EPYC).", "Our DFT code, r²SCAN single point with density of states (8 atoms, 108 k-points, 864-point k-mesh for the density of states): 14 s on 4 vCPUs (AMD EPYC).", "Our DFT code, r²SCAN+SOC single point with density of states (8 atoms, 108 k-points, 864-point k-mesh for the density of states): 16 s on 16 vCPUs (AMD EPYC).", "Together these used 53 vCPU-minutes."]}}